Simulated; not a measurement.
{"material": "amorphous Ga₆₂Zn₃₈ oxide", "nominal_atomic_percent": {"Ga": 26.84, "O": 56.71, "Zn": 16.45}, "how_its_cells_were_made": "The learned potential PET-MAD-S 1.6 cooled 6 melts of about 97 atoms (starting temperature 2600 to 3400 K) at 57 to 76 K/ps, with its pressure corrected to DFT's, to 45% of their starting temperature, and then to 300 K in a few ps. VASP, in r²SCAN+rVV10 without spin, then relaxed each glass's atoms and volume at 0 K. Springs kept the hot anions from pairing. So fast a quench leaves more disorder than a real glass has, and the composition may really crystallise or unmix.", "cell": "Number 3 of 6. One cell's values scatter about the glass's.", "atoms_in_the_cell": {"Ga": 26, "O": 55, "Zn": 16}, "structure": {"method": "A learned potential's quench, last relaxed in r²SCAN+rVV10 by our DFT code.", "cubic_cell_side_angstrom": 10.601, "positions_angstrom": {"Ga": [[0.26, 5.02, 9.72], [4.02, 2.11, 0.15], [5.37, 5.93, 2.94], [7.84, 8.14, 7.34], [7.33, 5.72, 5.29], [8.12, 6.09, 2.47], [6.84, 1.4, 1.77], [6.67, 2.67, 4.85], [6.22, 9.04, 2.33], [1.19, 1.62, 1.82], [5.66, 10.31, 5.35], [3.55, 0.16, 8.8], [4.87, 4.95, 9.11], [9.2, 2.98, 6.58], [8.8, 7.46, 10.09], [2.62, 6.64, 8.36], [0.46, 7.37, 1.16], [3.04, 9.77, 1.45], [4.11, 2.29, 3.39], [7.9, 5.19, 8.42], [1.15, 5.03, 6.47], [9.27, 1.2, 3.96], [0.72, 9.4, 3.57], [2.87, 0.02, 5.27], [4.89, 2.18, 7.35], [4.26, 5.0, 5.83]], "O": [[7.51, 1.76, 3.45], [4.46, 8.76, 1.89], [6.72, 9.59, 4.02], [3.38, 1.14, 7.06], [10.54, 0.87, 0.61], [10.12, 8.71, 10.51], [1.67, 0.27, 8.76], [1.51, 5.06, 8.3], [5.54, 6.01, 4.82], [8.86, 1.37, 5.74], [4.14, 9.38, 5.77], [9.59, 10.04, 3.59], [0.05, 3.73, 5.82], [2.57, 4.46, 5.45], [9.45, 6.06, 9.01], [10.08, 3.5, 10.33], [3.48, 0.34, 0.16], [0.5, 7.68, 2.95], [9.29, 9.0, 6.58], [2.12, 2.62, 0.35], [4.26, 0.64, 4.12], [8.13, 0.39, 9.12], [4.88, 4.05, 7.44], [6.11, 1.43, 6.16], [8.13, 3.46, 8.02], [7.75, 2.64, 0.74], [1.53, 9.27, 5.16], [1.48, 1.27, 5.19], [1.2, 5.76, 0.52], [6.52, 9.26, 6.81], [10.26, 1.84, 7.94], [7.5, 8.23, 9.14], [10.43, 2.27, 2.99], [4.94, 1.58, 9.12], [7.17, 10.26, 1.22], [7.81, 3.97, 5.43], [3.76, 5.79, 2.15], [6.57, 7.24, 2.22], [1.52, 8.03, 8.19], [5.0, 3.43, 4.54], [4.48, 3.92, 0.02], [3.87, 6.5, 6.99], [3.87, 6.4, 9.66], [8.36, 6.89, 4.29], [6.61, 5.24, 9.69], [5.09, 2.01, 1.78], [9.55, 4.92, 2.89], [7.47, 6.34, 7.02], [6.74, 4.75, 2.47], [4.65, 9.31, 8.81], [9.13, 6.75, 1.09], [1.82, 10.57, 2.57], [0.34, 6.5, 5.82], [2.47, 2.9, 2.83], [2.08, 8.38, 0.61]], "Zn": [[8.55, 2.31, 9.54], [6.37, 4.08, 0.72], [0.69, 1.85, 9.7], [8.42, 8.85, 4.62], [10.4, 6.16, 4.06], [9.07, 0.24, 7.37], [3.71, 7.19, 0.81], [0.62, 8.27, 6.51], [4.7, 8.24, 7.17], [2.64, 4.43, 1.28], [1.3, 1.34, 7.07], [1.15, 9.26, 9.62], [1.34, 3.04, 4.46], [9.01, 10.36, 0.28], [9.47, 3.48, 1.65], [6.43, 10.02, 9.0]]}}, "density": {"method": "The volume that VASP's r²SCAN+rVV10 gave after the learned potential's quench.", "known_error": "It was 4% from the measured density (root mean square) in 45 oxide glasses and dense films.", "g_per_cm3": 5.21}, "thermal_conductivity": {"method": "Calculated by the harmonic theory of Allen and Feldman, in r²SCAN+rVV10 without spin, by our plane-wave PAW DFT code. That relaxed the cell's atoms again at its volume, to 0.003 eV/Å, and found its force constants by perturbation theory, at 500 eV and Γ. They were interpolated to 4×4×4 wavevectors, with the long-ranged forces of the Born charges. A mode's diffusivity sums its couplings to the others by the heat flux, and we gave that sum's delta function a Gaussian's standard deviation of 1 meV, which is four spacings of the lower half of the modes. The modes have Bose–Einstein statistics, and the structure is frozen at every temperature. Anharmonicity, the long free paths of sound waves, any electrons' heat and a film's interfaces are left out.", "known_error": "It usually reads low, and it failed its check on films. For about 55 bulk oxide glasses at room temperature, it gave a median 0.8 of the measured value, and 0.65 to 1.1 for eight in ten. About a quarter of those were measured as diffusivities, which we multiplied by our own heat capacities. For 19 oxide and nitride films the median was 0.8 too, but that range was 0.5 to 1.6, and it predicted the changes between one laboratory's films no better than assuming none. In–Zn and In–Ga–Zn oxides read 0.45 to 0.75, and no oxide of Hf or Zr could be checked. Other temperatures are nearly unchecked, and the cold values can be much lower still, as Si₃N₄'s was at 100 K.", "at_300_k_w_per_m_k": 0.8, "along_x_y_and_z_at_300_k_w_per_m_k": [0.815, 0.789, 0.797], "by_temperature_w_per_m_k": {"100 K": 0.477, "150 K": 0.613, "200 K": 0.7, "250 K": 0.759, "300 K": 0.8, "400 K": 0.851, "500 K": 0.879, "600 K": 0.895}}, "dielectric_response": {"method": "Perturbation theory in r²SCAN+rVV10 by our DFT code, on a shifted 2×2×2 mesh, with the ions' part from the harmonic modes at Γ. One soft mode can dominate that part in a cell.", "known_error": "These weren't themselves checked against measurements. In 356 oxide cells both constants were a median 2% above those of a method in VASP, whose static constant erred by about 25% against measured oxides. That one was 1.6 to 1.8 times too high for five of nine films with much La or Zr, and only 0.4 to 0.6 of the four highest measured constants, those of Nb₂O₅, SrTa₂O₆, LaLuO₃ and a bismuth borate.", "electronic_dielectric_constant": 3.69, "static_dielectric_constant": 10.7, "mean_born_charges_e": {"Ga": 2.85, "O": -1.97, "Zn": 2.13}}, "run_times": ["r²SCAN+rVV10 relaxation, perturbation theory with a field and Allen–Feldman sums in our DFT code (97 atoms): 561 s on 16 vCPUs (AMD EPYC)."]}